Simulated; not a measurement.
{"formula": "Eu2PtSi3", "space_group": "P6/mmm", "property": "relaxed structure and formation energy", "method": {"name": "r²SCAN", "program": "dft", "known_error": "On alloys and other crystals with few anions or none in our tests, it missed measured formation enthalpies by 0.05 eV per atom and volumes by 1.5% on average. Its competing phases and elements may have used any of our builds. Put on one zero, their energies agreed within 0.13 meV per atom in nine of ten, but about one magnetic run in fifty ended in another state."}, "notes": ["A learned potential took the relaxation's first steps, and DFT finished it. No distortion of lower symmetry was looked for, except any that an order of spins or orbitals brings, so the crystal may be unstable against one.", "The values with spin–orbit coupling rest on a further run, with no atom moved and the spins started along c. All the others leave it out.", "The hull is built from a list of measured and predicted phases of these elements, in the same method. Most of those were relaxed by a learned potential and then loosely by DFT, which in a few left the potential's cell as it was.", "In our tests the cohesive energies of 22 transition metals missed by 0.4 eV per atom on average, and a compound carries its elements' errors in proportion.", "The states at the Fermi level are averaged over about 0.1 eV.", "A label such as Eu1 counts that element's sites, in the structure's order.", "The formation energy is relative to distorted bcc Eu (antiferromagnetic in r²SCAN), fcc Pt and diamond Si.", "r²SCAN puts Eu's filled 4f levels too high, which narrows the gap of a compound of divalent Eu or closes it, and its volume can be 5% too small. It also binds trivalent Eu too weakly, by about 0.6 eV for each Eu atom beyond its usual error, in our test against measurement.", "r²SCAN can choose the wrong magnetic order in a metal."], "caution": "Some of these results are doubtful; see the notes after them.", "values": {"formation_energy_eV_per_atom": -0.923, "energy_above_hull_meV_per_atom": 0, "cohesive_energy_eV_per_atom": 4.93, "band_gap_eV": 0.0, "states_at_fermi_level_per_eV_per_atom": 0.81, "unenhanced_sommerfeld_coefficient_mJ_per_K2_per_mol_of_atoms": 1.9, "density_g_per_cm3": 7.57, "volume_Å3_per_atom": 21.34, "magnetic_order": "ferrimagnetic", "kind_of_order_is_decided_in_this_method": true, "net_moment_μB_per_formula_unit": 6.92, "formation_energy_with_spin_orbit_eV_per_atom": -0.927, "band_gap_with_spin_orbit_eV": 0.0, "states_at_fermi_level_with_spin_orbit_per_eV_per_atom": 1.1, "dimensions_of_bonding": 3, "is_polar": false, "nearest_neighbours_Å": {"Si–Si": 2.36, "Pt–Si": 2.39, "Eu–Si": 3.22, "Eu–Pt": 3.23}, "neighbours": {"Eu1": "12 Si at 3.22 Å", "Eu2": "4 Pt at 3.23 Å and 8 Si at 3.23 Å", "Pt": "3 Si at 2.39 Å and 6 Eu at 3.23 Å", "Si": "2 Si at 2.36 Å, 1 Pt at 2.39 Å and 6 Eu (2 at 3.22 and 4 at 3.23 Å)"}, "lowest_mixture_of_other_formulas": [{"formula": "EuPtSi2", "space_group": "Cmcm", "share_of_atoms": 0.444, "formation_energy_eV_per_atom": -0.945, "structure_is_from": "the Materials Project"}, {"formula": "Eu3Si4", "space_group": "Immm", "share_of_atoms": 0.389, "formation_energy_eV_per_atom": -0.644, "structure_is_from": "Alexandria"}, {"formula": "EuPtSi", "space_group": "P2_13", "share_of_atoms": 0.167, "formation_energy_eV_per_atom": -1.139, "structure_is_from": "the Materials Project"}], "energy_above_that_mixture_meV_per_atom": -63}, "structure": {"cell": {"a": 8.231, "c": 4.364}, "sites": [["Eu", "1a", 0, 0, 0], ["Eu", "3f", 0.5, 0, 0], ["Pt", "2d", "1/3", "2/3", 0.5], ["Si", "6m", 0.1659, 0.3318, 0.5]], "relaxed_in": "r²SCAN", "before_relaxation": {"source": "a guess, made by putting other elements into another crystal's structure, and relaxing or resizing it with learned potentials", "space_group": "P6/mmm", "cell": {"a": 8.267, "c": 4.341}, "sites": [["Eu", "1a", 0, 0, 0], ["Eu", "3f", 0.5, 0, 0], ["Pt", "2d", "1/3", "2/3", 0.5], ["Si", "6m", 0.1658, 0.3316, 0.5]]}}, "notes_on_the_results": {"notes": ["Learned potentials relaxed some other structures of this formula and put them higher, and DFT didn't calculate them. The nearest is in space group Imm2, and is estimated to lie about 65 meV per atom higher.", "The relaxed crystal is itself among the listed phases, one built by analogy with a form of Eu₂PdSi₃.", "Spin–orbit coupling's change in the states at the Fermi level is so large that it may come from a sharp peak in the density of states, and is then unreliable."]}, "run_times": {"relaxation_and_ground_state": ["The learned potential PET-OMat, first guess at the structure, which DFT may not use (12 atoms): 11 s on 4 vCPUs (AMD EPYC).", "r²SCAN single point, 4 runs (12 atoms, spin-polarised): from 11 s (54 k-points) to 25 s (288 k-points, light settings) on 4 vCPUs, summing to 77 s.", "r²SCAN single point, 9 runs (spin-polarised): from 10 s (12 atoms, 200 k-points, light settings) to 52 s (24 atoms, 144 k-points, light settings) on 16 vCPUs (Intel Xeon), summing to 4.4 min.", "r²SCAN relaxation, 2 runs (12 atoms, spin-polarised): 19 s (225 k-points, 5 steps) and 24 s (396 k-points, 4 steps) on 16 vCPUs (Intel Xeon).", "r²SCAN single point with band energies (12 atoms, 396 k-points, bands at 98 k-points, spin-polarised): 27 s on 16 vCPUs (Intel Xeon).", "r²SCAN single point with density of states (12 atoms, 112 k-points, 896-point k-mesh for the density of states, spin-polarised): 31 s on 16 vCPUs (Intel Xeon).", "r²SCAN+SOC single point with density of states (12 atoms, 112 k-points, 896-point k-mesh for the density of states): 75 s on 16 vCPUs (Intel Xeon).", "Together these used 2.1 vCPU-hours."]}}